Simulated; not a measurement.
{"step": "SiH3Br* → SiH2Br* + H*", "face": "C54-TiSi₂(131)", "about": "Part of a network of reactions for the thermal atomic layer deposition of TiSi2 on itself. The slab was cut from the crystal at rev-vdW-DF2's lattice (a = 4.805, b = 8.267, c = 8.541 Å), and is 7.5 Å thick, with its lowest 50% of atoms held and Si and Ti outermost. In rev-vdW-DF2 its surface energy is 10% above that of the lowest face that was tried, (111), at chemical potentials midway between those of the film's equilibria with its two neighbouring solids. In rev-vdW-DF2's tests of this slab with Cl, CO and an adatom, a finer k-mesh than the energies' moved an energy of adsorption by up to 0.01 eV (0.8%), a wider cell (where the site was the same) by 0.008 eV (0.5%), and more held layers by 0.01 eV (0.7%), where the percentages are of those energies' mean size. By rev-vdW-DF2's static energies this ending would take up more Si even at the film's Si-poor limit, so a lone fragment here binds to a face that would probably be partly covered. The film is taken to be this form of the crystal, though it may grow in another, or be amorphous.", "method": "Plane-wave PAW DFT in our DFT code. rev-vdW-DF2 made the structures and vibrations, from starts that learned potentials proposed, and r²SCAN+rVV10, optB88-vdW and RPBE are single points on those structures. optB88-vdW is close kin to rev-vdW-DF2, so their agreement shows little, and RPBE has no dispersion, so it binds large fragments too weakly. A star marks what is adsorbed. Each fragment is alone in its cell on a clean face, where a film that grows is crowded and rough. Energies are electronic, with no zero-point energy unless they say so. The slab is Ti24Si48, with its lowest 36 atoms held, in a cell of 1.11 nm² by 25 Å, with a dipole correction. Its k-mesh is 2×2 shifted for structures and 3×3 shifted for energies, which are extrapolated from a Gaussian smearing of 0.2 eV. Each energy had a search for lower electronic states. rev-vdW-DF2's also tested for a magnet, and the other methods have spin only where it found one. Wavenumbers are with the slab held still, so by the reduced mass the stretch of a bond to one of its atoms is too low, by up to about half where that atom is much the lighter. Reactants and products are each at their lowest found, and apart, from runs that aren't among those timed here. For a metal complex that any cycle doses, a whole silane, H2, O2, O3 and N2O, that is only among the forms in which it lands from the gas. Free molecules and solids were relaxed in rev-vdW-DF2 too, in cells and meshes of their own, and each method has one cutoff for them and the slab. Atoms count as bonded within 1.22 times the sum of their covalent radii plus 0.1 Å, and hollows of different stacking aren't told apart.", "search": "The learned potential PET-MAD began 18 scans and 40 guesses with the bonds half made, and refined the lowest, which it also tried at 24 other places. Another learned potential climbed from 32 copies of the lowest tops. DFT tried 3 of the lowest paths, and a lower one may exist. Moves between sites and conformers are taken to be faster than the step. One calculator jumped between all these structures, which is the likely cause of any warning on its trajectory's energy.", "known_errors": ["Against 15 barriers of small molecules on Ru, Rh, Ir and NiAl, derived from measurements (three are those of functionals that match molecular beams, one of them RPBE), the mean absolute error was 0.41 eV (46% of the mean size) in rev-vdW-DF2, 0.50 (55%) in r²SCAN+rVV10, 0.35 (39%) in optB88-vdW and 0.16 (18%) in RPBE. On average rev-vdW-DF2 put the 7 from the gas 0.56 eV (77%) too low, the 5 splittings on the surface 0.29 eV (31%) too low and the 3 recombinations 0.28 eV (22%) too high. In rev-vdW-DF2, 29 differences between them of over 0.2 eV (0.87 on average) were 58% off, and 86% had the right sign. So rev-vdW-DF2 missed our pass mark (0.2 eV and 25%, with differences under 50% off and 85% right in sign). RPBE met it. Trends between faces are barely tested. No measured case had a halogen, a precursor or a large ligand, or was on Mo or a silicide.", "A random 162 steps were searched again on PET-MAD alone, about three times as hard and from another seed. In rev-vdW-DF2 its top was over 0.1 eV lower (about 14% of a typical barrier) in 24, and that much higher in 11. Only 10 of the lower ones were converged saddles that lead to the products, and those were at most 0.5 eV lower.", "As a test of the program alone, VASP made r²SCAN+rVV10 single points on the same structures for 1099 steps of smaller fragments without spin. Its barriers differed from our DFT code's by a mean 0.004 eV (0.6% of their mean size), and by at most 0.03."], "outcome": "The top is a saddle that was converged on DFT's forces, with a negative curvature along its mode. DFT relaxations from its two sides gave the structures before and after it. Those could stop at 0.05 eV/Å, so either may be a shelf and no true minimum.", "top_above_the_reactants_eV": {"rev-vdW-DF2": 0.02, "r²SCAN+rVV10": 0.01, "optB88-vdW": 0.04, "RPBE": 0.02, "range": "0.03 eV, of values near zero (0.03 eV without RPBE)"}, "top_above_the_free_molecule_eV": {"rev-vdW-DF2": -1.66, "r²SCAN+rVV10": -1.7, "optB88-vdW": -1.58, "RPBE": -0.75, "range": "0.95 eV, 67% of their mean size (0.12 eV without RPBE)", "signs": "agree"}, "reaction_energy_eV": {"rev-vdW-DF2": -0.33, "r²SCAN+rVV10": -0.28, "optB88-vdW": -0.31, "RPBE": -0.26, "range": "0.07 eV, 24% of their mean size (0.05 eV without RPBE)", "signs": "agree"}, "rates": {"about": "By transition-state theory, at kT/h over the highest in free energy of the top and the two sides, with no tunnelling, diffusion or count of equivalent paths. Where two fragments meet, a constant is per site, and is to be multiplied by both coverages. The adsorbate's atoms vibrate harmonically on a rigid slab, with imaginary modes and those under 50 cm⁻¹ raised to that, which understates the entropy of what is loosely bound.", "°C": [200, 300, 400], "forward": {"rev-vdW-DF2_zero_point_change_to_the_top_eV": -0.07, "rev-vdW-DF2_prefactor_over_the_top_at_300_°C_per_s": "4.5e+12", "log10_rate_constant_per_s": {"rev-vdW-DF2": [13.0, 13.1, 13.1], "r²SCAN+rVV10": [13.0, 13.1, 13.1], "optB88-vdW": [12.9, 12.9, 12.9], "RPBE": [13.0, 13.1, 13.1], "range": [0.1, 0.2, 0.2], "range_without_RPBE": [0.1, 0.2, 0.2]}}, "backward": {"rev-vdW-DF2_zero_point_change_to_the_top_eV": -0.03, "rev-vdW-DF2_prefactor_over_the_top_at_300_°C_per_s": "7.6e+12", "log10_rate_constant_per_s": {"rev-vdW-DF2": [9.2, 10.0, 10.5], "r²SCAN+rVV10": [9.7, 10.4, 10.9], "optB88-vdW": [9.4, 10.0, 10.5], "RPBE": [10.0, 10.6, 11.0], "range": [0.8, 0.6, 0.5], "range_without_RPBE": [0.5, 0.4, 0.4]}}, "from_the_gas": {"about": "Of an ideal gas that is trapped at every collision, and then either leaves or takes this step, on 15 sites a nm².", "collisions_per_site_and_s_at_10_Pa": [7700.0, 7000.0, 6400.0], "log10_chance_per_collision": {"rev-vdW-DF2": [0.0, 0.0, 0.0], "r²SCAN+rVV10": [0.0, 0.0, 0.0], "optB88-vdW": [0.0, 0.0, 0.0], "RPBE": [0.0, 0.0, 0.0], "range": [0.0, 0.0, 0.0], "range_without_RPBE": [0.0, 0.0, 0.0]}}}, "in_rev-vdW-DF2": {"apart": {"SiH3Br*": "Si to 2 Ti; H to 1 Ti; Br to 1 Ti", "H*": "H to 2 Ti", "SiH2Br*": "Si to 1 Si and 2 Ti; H to 1 Ti; Br to 1 Ti"}, "along_the_path": {"before": {"eV_against_the_top_on_the_structures_mesh": -0.03, "parting_Si1–H3_Å": 1.68, "bonded": "Si to 2 Ti; H to 1 Ti; Br to 1 Ti"}, "top": {"eV_against_the_top_on_the_structures_mesh": 0.0, "parting_Si1–H3_Å": 1.92, "bonded": "Si to 2 Ti; H to 1 Ti; Br to 1 Ti"}, "after": {"eV_against_the_top_on_the_structures_mesh": -0.08, "parting_Si1–H3_Å": 2.5, "bonded": "Si to 2 Si and 2 Ti; H to 1 Si and 1 Ti; Br to 1 Ti"}}, "at_the_top": {"bonds_to_the_slab_Å": {"Si1–Ti(s)": [2.53, 3.02], "H3–Ti(s)": [1.87], "Br5–Ti(s)": [2.5]}, "own_bonds_Å": {"Si1–H2": 1.5, "Si1–H4": 1.51, "Si1–Br5": 2.6}, "bader_charge_e": -0.84, "bader_charges_e": {"Si1": 1.45, "H2": -0.64, "H3": -0.44, "H4": -0.65, "Br5": -0.55}, "work_function_eV": {"clean": 4.38, "with_it": 4.6}, "d_band_centre_of_the_bonded_atoms_when_clean_eV": 1.09, "largest_move_of_a_slab_atom_Å": 0.27, "wavenumbers_cm-1": "170i 41 70 151 184 211 281 452 533 658 719 918 1288 2059 2106", "structure_Å": "Si1 0.00 0.00 1.88; H2 1.11 -0.05 2.88; H3 0.60 -1.60 0.99; H4 -1.24 -0.45 2.61; Br5 -0.44 2.47 2.55; Ti(s) 0.40 -0.57 -0.56; Ti(s) -0.47 2.37 0.06"}}, "doubts": ["Some of these results are doubtful; see the notes after them."], "notes_on_the_results": {"doubts": ["On PET-MAD the molecule broke as it landed in 16 of 40 tries, so it probably also has a faster way to split than this one."]}, "run_times": ["a search for a fragment's poses with the learned potential PET-MAD (77 atoms): 236 s on 16 vCPUs (AMD EPYC).", "a search for a step's saddles with the learned potential PET-MAD (77 atoms): 378 s on 16 vCPUs (Intel Xeon).", "rev-vdW-DF2 search for a saddle and its ends in our DFT code, with the learned potential PET-MAD choosing the steps (77 atoms): 704 s on 16 vCPUs (Intel Xeon).", "rev-vdW-DF2 relaxation of a slab in our DFT code (72 atoms): 31 s on 16 vCPUs (AMD EPYC).", "rev-vdW-DF2 single point on a slab in our DFT code, with a search for lower electronic states, 3 runs (72 to 77 atoms): 14 to 344 s each on 16 vCPUs (AMD EPYC).", "r²SCAN+rVV10 single point on a slab in our DFT code, with a search for lower electronic states, 2 runs (72 to 77 atoms): 104 to 163 s each on 16 vCPUs (AMD EPYC, Intel Xeon).", "optB88-vdW single point on a slab in our DFT code, with a search for lower electronic states, 2 runs (72 to 77 atoms): 31 to 65 s each on 16 vCPUs (AMD EPYC, Intel Xeon).", "RPBE single point on a slab in our DFT code, with a search for lower electronic states, 2 runs (72 to 77 atoms): 40 to 54 s each on 16 vCPUs (Intel Xeon).", "searches for saddles and their ends with a learned potential, and not DFT (77 atoms): 21 s on one shared H100.", "rev-vdW-DF2 force constants of an adsorbate by finite differences in our DFT code (77 atoms): 444 s on 16 vCPUs (Intel Xeon)."]}